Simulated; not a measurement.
{"formula": "Sr2Ni4GeP3", "space_group": "P-4m2", "property": "electric field gradients and quadrupole couplings", "method": {"name": "r²SCAN", "program": "our DFT code", "known_error": "In our tests on 74 crystals, 83 quadrupole couplings of various elements lay typically 10% from the measured ones, and within 25% four times in five, though small ones can be far off."}, "notes": ["The gradients are for atoms at rest. Vzz is the tensor's principal value of largest size. A coupling is the size of eQVzz/h, for the isotope's tabulated quadrupole moment Q (Stone, IAEA, INDC(NDS)-0833, 2021). A site's number counts its element's sites in the structure's order."], "caution": "Some of these results are doubtful; see the notes after them.", "values": {"sites": {"Sr": {"Vzz_1e21_V_per_m2": -1.82, "asymmetry": 0.91, "isotope": "87Sr", "quadrupole_coupling_size_MHz": 13.5, "highest_NQR_line_MHz": 2.08}, "Ni1": {"Vzz_1e21_V_per_m2": 1.11, "asymmetry": 0.0, "isotope": "61Ni", "quadrupole_coupling_size_MHz": 4.35, "highest_NQR_line_MHz": 2.18}, "Ni2": {"Vzz_1e21_V_per_m2": 0.27, "asymmetry": 0.0, "isotope": "61Ni", "quadrupole_coupling_size_MHz": 1.07, "highest_NQR_line_MHz": 0.536}, "Ni3": {"Vzz_1e21_V_per_m2": -2.74, "asymmetry": 0.37, "isotope": "61Ni", "quadrupole_coupling_size_MHz": 10.7, "highest_NQR_line_MHz": 5.49}, "Ge": {"Vzz_1e21_V_per_m2": -15.1, "asymmetry": 0.0, "Vzz_axis": "along c", "isotope": "73Ge", "quadrupole_coupling_size_MHz": 71.4, "highest_NQR_line_MHz": 11.9}, "P1": {"Vzz_1e21_V_per_m2": -5.69, "asymmetry": 0.0}, "P2": {"Vzz_1e21_V_per_m2": 1.3, "asymmetry": 0.46}}}, "structure": {"cell": {"a": 4.061, "c": 9.545}, "sites": [["Sr", "2g", 0, 0.5, 0.2467], ["Ni", "1a", 0, 0, 0], ["Ni", "1b", 0.5, 0.5, 0], ["Ni", "2g", 0, 0.5, 0.6243], ["Ge", "1c", 0.5, 0.5, 0.5], ["P", "1d", 0, 0, 0.5], ["P", "2g", 0, 0.5, 0.8773]], "relaxed_in": "r²SCAN", "starting_structure": "a calculated one from the Alexandria database"}, "ground_state": {"method": "r²SCAN", "program": "our DFT code", "energy_above_hull_meV_per_atom": 82, "magnetic_order": "none"}, "notes_on_the_results": {"notes": ["By Löwdin's projections, Ge's p orbital along the axis of Vzz holds 1.16 electrons, and the two across it 0.86 each on average. These counts move charge from anions to cations, so they compare only between sites with like neighbours, and to about 0.03 electron. In our tests such counts followed large changes of a gradient, but not always those of about 10%.", "The gradient at Ni1, Ni2 and Ni3 is less sure than the known error says. In our repeats of gradients over 0.3 × 10²¹ V/m² that passed our other checks, our DFT code's and VASP's sizes differed by over a quarter at 17 of 48 sites of Ni and 12 of 44 of Ir, against 4% of all others.", "At Sr, Ni1, Ni2, Ni3, P1 and P2, a coarser mesh of k-points may change the gradient by up to a quarter, or by 0.04 × 10²¹ V/m² where it is small.", "Where the asymmetry is near 1, Vzz's sign and axis say little."]}, "run_times": {"this_property": ["Our DFT code, r²SCAN single point with electric field gradients (10 atoms, 2,352 k-points): 54 s on 16 vCPUs (Intel Xeon).", "Our DFT code, r²SCAN single point with electric field gradients (10 atoms, 1,210 k-points): 74 s on 4 vCPUs (Intel Xeon).", "Our DFT code, r²SCAN single point (10 atoms, 576 k-points): 50 s on 4 vCPUs (Intel Xeon).", "Together these used 23 vCPU-minutes."]}}